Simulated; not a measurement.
{"formula": "NaDySe2", "space_group": "R-3m", "property": "point defect", "of": {"defect": "Mg on Na's site"}, "method": {"name": "HSE06 supercell at one k-point, with the atoms held where r²SCAN+rVV10 left them after a search in PBEsol, and corrected for its size", "program": "VASP 6.6.1, with our DFT code for the band gap and the permittivities, and pydefect 0.10.1 for the correction"}, "notes": ["Charges from +1 to −1 were calculated, in a supercell of 48 atoms whose images lie 11.0 Å apart. There, at one mean-value k-point, away from Γ, VASP relaxed nine defect structures with PBEsol, and then, with r²SCAN+rVV10, the best at each charge that the defect held. A relaxation stops, often at its first step in the second functional, once it is predicted to gain under 4 meV more in the first or 8 meV in the second, and that gain is counted. One that runs out of steps may have up to 50 meV left. The size correction (after Kumagai and Oba) uses a static permittivity of 8.8 to 15.2 by axis.", "Only the nearest neighbours are listed, so longer bonds may be left out.", "The remaining notes are on the crystal's structure and ground state.", "Dy is calculated as trivalent, with its 4f electrons held in the core, so their moment and levels are left out. Its PAW file is pslibrary's, regenerated with an added f projector that was set by agreement with VASP.", "The gap in r²SCAN+rVV10 is usually too narrow, but the 4f levels that are left out, above all Pr's and Tb's, can really lie inside a wide gap, and make the real one narrower still."], "caution": "Some of these results are doubtful; see the notes after them.", "values": {"host_band_gap_eV": 2.62, "stable_charges": [1, 0], "transition_levels": [{"charges": "+1/0", "above_valence_band_eV": 2.58, "below_conduction_band_eV": 0.04, "kind": "shallow donor"}]}, "structure": {"cell": {"a": 4.103, "c": 20.584}, "sites": [["Na", "3a", 0, 0, 0], ["Dy", "3b", 0, 0, 0.5], ["Se", "6c", 0, 0, 0.2442]], "relaxed_in": "r²SCAN+rVV10", "starting_structure": "a calculated one from the Materials Project"}, "ground_state": {"method": "r²SCAN+rVV10", "program": "our DFT code", "energy_above_hull_meV_per_atom": 0, "magnetic_order_without_4f_moments": "none"}, "notes_on_the_results": {"notes": ["VASP then ran HSE06 on two of the defect's structures and on the perfect cell, with the atoms held. Those are the states that were stable in r²SCAN or might become so, and the hybrid hasn't tested any other charge. The valence-band top is the perfect cell's highest level, moved by r²SCAN's step from its k-point to the true top, and the gap of 2.6 eV is HSE06's by our DFT code. The 4f electrons of Dy are held in the core, so any band edge, level or trapping that they would bring is left out.", "As the Fermi level rises through the gap, the defect's charge goes from +1 to 0. (+1/0) is shallow: no deeper state of its electron was found, and a hydrogen-like model with a calculated band mass of 0.48 free-electron masses binds it by roughly 0.04 eV. No negative state was found to be stable in the gap.", "Counting from the valence-band top, the study from r²SCAN+rVV10's energies, in the same gap, has (+1/0) shallow, about 0.04 eV from the conduction-band bottom by a hydrogen-like model.", "At a charge of +1, it has 6 Se at 2.86 Å, where Na had 6 Se at 3.00 Å.", "In HSE06 some of the charge is in a band at a charge of 0, so that state is left out.", "At a charge of −1 the extra electrons spread widely from each of the search's usual starting structures that settled in PBEsol, whose conduction band lies too low. So three distorted starting structures were relaxed again at a k-point where that band lies 0.29 eV higher. None gave a settled structure with those electrons localised in the gap. A DX centre isn't ruled out.", "These further numbers aren't settled. A state at a charge of 0 isn't counted, since some of the charge is in a band. If it is counted, then by HSE06's own states, at +1 and 0, (+1/0) lies 0.03 eV inside the conduction band. The energy of so spread an electron depends on the cell. At its one k-point, the perfect crystal's lowest empty level lies 0.27 eV above the conduction-band bottom, and the electron gains up to 0.11 eV by exchange with itself.", "A shallow level's depth isn't the hybrid's own, since the model takes its mass and permittivity from the study in r²SCAN. HSE06 often makes so wide a gap too narrow, by a few tenths of an eV or, in the widest, by over 2 eV, so levels may lie further from one edge or both than is given, and one just inside the true gap may be missed."], "on_the_method": {"known_error": "Twenty donors' levels were 0.13 eV from measured ones on average, but the eight deeper than 0.1 eV were 0.3 off and the worst 1.2."}}, "run_times": {"this_property": ["Our DFT code, r²SCAN single point, 2 runs (4 atoms): 6 s (108 k-points) and 8 s (400 k-points) on 4 vCPUs (AMD EPYC).", "Our DFT code, r²SCAN single point with band energies, 3 runs (4 atoms): from 6 s (108 k-points, bands at 8 k-points) to 7 s (196 k-points, bands at 4 k-points) on 4 vCPUs (AMD EPYC), summing to 20 s.", "Our DFT code, HSE06 single point (4 atoms, 108 k-points): 13 s on 16 vCPUs (AMD EPYC).", "Our DFT code, r²SCAN DFPT Γ-point phonons, permittivity and Born charges with their ground state (4 atoms, 108 k-points, 864-point k-mesh for the field's response in a reduced basis, 1,176-point k-mesh for the sum of the electric susceptibility): 4.5 min on 4 vCPUs (AMD EPYC).", "pydefect, finite-size charge corrections, 9 runs: 2 to 4 s each on 4 vCPUs (AMD EPYC), summing to 23 s.", "Its runs, timed or not, include those on the perfect crystal, and the semilocal search for the defect's structures."]}}